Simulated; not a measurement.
{"formula": "Na3OsO5", "space_group": "P3_121", "property": "refractive index and optical absorption", "method": {"name": "r²SCAN by independent particles, moved to HSE06's gap, without excitons, local fields, phonons or spin–orbit coupling", "program": "dft", "known_error": "We have no test on magnets, and in our tests on 54 other crystals with direct gaps over 1.2 eV, it missed the refractive index measured below the gap by 3% on average."}, "notes": ["Spin–orbit coupling, which is left out, may change the gap and this spectrum.", "The onsets share the error of HSE06's gap. In our one test on a magnet of a 4d or 5d metal HSE06's gap was about 2 eV wider than the measured one, and in 44 magnetic insulators of 3d metals it missed by 0.7 eV on average.", "The remaining notes are on the crystal's structure and ground state.", "The magnetic orders were compared without spin–orbit coupling, which is strong on Os, and can change which is lowest.", "r²SCAN can choose the wrong magnetic order, or give one to a crystal that really has none."], "caution": "Some of these results are doubtful; see the notes after them.", "structure": {"cell": {"a": 5.514, "c": 13.358}, "sites": [["Na", "3a", 0.2721, 0, "1/3"], ["Na", "6c", 0.0964, 0.3843, 0.919], ["Os", "3b", 0.3903, 0, "5/6"], ["O", "3b", 0.7084, 0, "5/6"], ["O", "6c", 0.1622, 0.8395, 0.9403], ["O", "6c", 0.1712, 0.6601, 0.7688]], "relaxed_in": "r²SCAN", "starting_structure": "a calculated one from the Materials Project"}, "values": {"refractive_index_at_long_wavelengths": 2.09, "electronic_permittivity": 4.35, "refractive_index_at_589_nm": 1.97, "refractive_index_at_589_nm_by_polarisation": {"across c": 1.82, "along c": 2.27}, "birefringence_at_long_wavelengths": 0.106, "birefringence_at_589_nm": 0.452, "abbe_number": null, "onset_of_direct_absorption_at_1_per_μm_eV": 1.99, "onset_above_band_gap_eV": 0.01, "onset_of_direct_absorption_at_10_per_μm_eV": 1.99, "direct_absorption_at_589_nm_per_μm": 32, "efficiency_of_an_ideal_solar_cell_0.5_μm_thick_by_direct_absorption_percent": 17.0}, "ground_state": {"method": "r²SCAN", "program": "dft", "energy_above_hull_meV_per_atom": 0, "magnetic_order": "antiferromagnetic"}, "notes_on_the_results": {"notes": ["Every transition is moved up by 1.26 eV, which makes the least direct gap 1.99 eV, as in HSE06. That is also its band gap, to within 0.02 eV.", "The transition across r²SCAN's least direct gap is weak: its Kane energy 2|p|²/m is 0.08 eV, as a mean over polarisations (0.11 across c and 0.01 along c). That is summed over the 2 transitions within about 0.03 eV of the lowest. The first transition at that point whose mean Kane energy is 1 eV or more lies 2.46 eV higher. But absorption is strong just above that gap, so the transition across the least direct gap doesn't describe the edge.", "Up to 9 eV, the mean ε₂, smoothed, has peaks of 4.4 at 2.1 eV, 7.1 at 4.5 eV, 3.2 at 6.1 eV and 4.7 at 7.3 eV.", "Light of 589 nm lies above the direct gap, so the index there is the real part of a complex one, which we haven't tested and which can change fast with the wavelength. The mean index doesn't rise from 656 nm to 486, where it is 2.64 and 1.96, so it has no Abbe number.", "The mean indices, the absorption, its onsets and the efficiency are from n and k averaged over the three principal polarisations, whose permittivities are the eigenvalues of the complex tensor. The electronic permittivity is the mean of those eigenvalues in the static limit, and so needn't be the mean index squared. At 589 nm the three polarisations have indices of 1.82, 1.82 and 2.27, and coefficients 4πk/λ of 47, 47 and 2.1 per μm. Where the polarisations differ much, a real film or powder can be far from their mean, depending on its grains' size and orientation. Strong transitions at lower photon energies push at least one polarisation's ε₁ near or below zero there. Local fields and those transitions' lifetimes would move and weaken that resonance, so the values at this wavelength are only rough.", "Sunlight (AM1.5G) offers 15.1 mA/cm² above the band gap of 1.98 eV, of which a film 500 nm thick on a mirror, with no reflection at its front, absorbs 11.0. With only the radiative loss of a perfect absorber with that gap, a film's efficiency would be 17.0%. That is as uncertain as the absorption near the edge.", "The shift exceeds the gap that it corrects, so the strength of the absorption near the edge is uncertain. Where that absorption is strong, the index is uncertain too, even at long wavelengths. In a magnet one shift for all transitions is crude, and those within an ion's own shell, which colour many such crystals, are missing. If p, d or f levels of Os form a band edge, spin–orbit coupling mixes them, which can brighten a weak or forbidden transition, though not one that parity forbids.", "The remaining notes are on the crystal's structure and ground state.", "Without a U, the gap in r²SCAN of a compound with moments on an open d shell can be several times too narrow."]}, "run_times": {"this_property": ["HSE06 single point with band energies (54 atoms, 16 k-points, bands at 7 k-points, spin-polarised): 5.5 min on 32 vCPUs (AMD EPYC).", "r²SCAN single point with independent-particle optics, 2 runs (54 atoms, 98 k-points, spin-polarised): 1.8 min (1 k-point for the optics, 98 empty bands) and 88 min (184 empty bands) on 16 vCPUs (AMD EPYC).", "Together these used 27 vCPU-hours."]}}